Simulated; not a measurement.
{"formula": "Pd5PtIn2", "space_group": "Pbam", "property": "electric field gradients and quadrupole couplings", "method": {"name": "r²SCAN", "program": "our DFT code", "known_error": "These runs use's own PAW data, which differ from the ground state's."}, "notes": ["The gradients are for atoms at rest. Vzz is the tensor's principal value of largest size. A coupling is the size of eQVzz/h, for the isotope's tabulated quadrupole moment Q (Stone, IAEA, INDC(NDS)-0833, 2021). A site's number counts its element's sites in the structure's order.", "Spin–orbit coupling is left out, which can move the gradients at and beside Pt and In. In our tests it moved some heavy elements' by next to nothing, and Bi's in Bi₂Se₃ by over half.", "We haven't compared a gradient at Pt with measurement, so the known error doesn't cover it."], "caution": "Some of these results are doubtful; see the notes after them.", "structure": {"cell": {"a": 5.649, "b": 11.304, "c": 4.013}, "sites": [["Pd", "2a", 0, 0, 0], ["Pd", "4g", 0.0057, 0.2507, 0], ["Pd", "4h", 0.2459, 0.6249, 0.5], ["Pt", "2c", 0, 0.5, 0], ["In", "4h", 0.2447, 0.8745, 0.5]], "relaxed_in": "r²SCAN", "starting_structure": "a calculated one from the Alexandria database"}, "values": {"sites": {"Pd1": {"Vzz_1e21_V_per_m2": -4.55, "asymmetry": 0.27, "isotope": "105Pd", "quadrupole_coupling_size_MHz": 72.6, "highest_NQR_line_MHz": 21.5}, "Pd2": {"Vzz_1e21_V_per_m2": -4.22, "asymmetry": 0.08, "isotope": "105Pd", "quadrupole_coupling_size_MHz": 67.4, "highest_NQR_line_MHz": 20.2}, "Pd3": {"Vzz_1e21_V_per_m2": -4.35, "asymmetry": 0.23, "isotope": "105Pd", "quadrupole_coupling_size_MHz": 69.4, "highest_NQR_line_MHz": 20.6}, "Pt": {"Vzz_1e21_V_per_m2": -8.55, "asymmetry": 0.15, "Vzz_axis": "at 45° to its shortest bond (to Pd)"}, "In": {"Vzz_1e21_V_per_m2": 0.43, "asymmetry": 0.39, "isotope": "115In", "quadrupole_coupling_size_MHz": 7.98, "highest_NQR_line_MHz": 1.31}}}, "ground_state": {"method": "r²SCAN", "program": "our DFT code", "energy_above_hull_meV_per_atom": 23, "magnetic_order": "none"}, "notes_on_the_results": {"notes": ["Among the atoms of Pt, Vzz lies along 2 different directions.", "By Löwdin's projections in our DFT code, Pt's d orbitals hold 9.09 electrons, and dxy + dx²−y² − (dxz + dyz)/2 − dz² is −0.01, with z along the axis of Vzz. These counts move charge from anions to cations, so they compare only between sites with like neighbours, and to about 0.03 electron. A positive imbalance makes Vzz more positive, but uneven p orbitals, which aren't counted, often outweigh it.", "The gradient at Pd1, Pd2, Pd3 and Pt is what is left of large parts that cancel. In our repeats of gradients over 0.3 × 10²¹ V/m² that passed our other checks, our DFT code's and VASP's sizes differed by over a quarter at 3 of 36 sites of Pd.", "At Pd1, Pd2, Pd3 and In, a coarser mesh of k-points may change the gradient by up to a quarter, or by 0.04 × 10²¹ V/m² where it is small."]}, "run_times": {"this_property": ["Our DFT code, r²SCAN single point with electric field gradients (16 atoms, 704 k-points): 2.8 min on 4 vCPUs (Intel Xeon).", "Our DFT code, r²SCAN single point with electric field gradients on a coarser k-mesh as a check (16 atoms, 378 k-points): 2.1 min on 4 vCPUs (Intel Xeon).", "Our DFT code, r²SCAN single point (16 atoms, 378 k-points): 43 s on 16 vCPUs (Intel Xeon).", "Together these used 31 vCPU-minutes."]}}